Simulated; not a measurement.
{"formula": "CuNiPuO6", "space_group": "P4_2nm", "property": "magnetic ground state among collinear orders", "method": {"name": "r²SCAN+U (U = 2.4 eV on Ni)", "program": "dft", "known_error": "On oxides and halides with a U in our tests, it told rightly whether a magnet has a net moment or is an antiferromagnet in 158 of 184, missed measured ordered moments by 0.3 μB on average, and gave an order to 10 of 11 that really have none."}, "notes": ["The moments are spins alone, and a site's is that within a sphere whose radius is about 0.4 of its atom's shortest bond.", "A label such as O1 counts that element's sites, in the structure's order.", "The values with spin–orbit coupling rest on a further run, with no atom moved and the spins started along c. All the others leave it out. A small change in an actinide's spin doesn't show that the coupling matters little.", "The polarisation is averaged over about 0.1 eV.", "r²SCAN binds monovalent Cu in oxides too weakly against divalent Cu and the metal, by about 0.1 eV for each Cu atom in our test against measurement. So it makes Cu₂O unstable against CuO and Cu, though the real one is stable.", "A partly filled 5f shell has several states in r²SCAN, and a calculation can end in one that is up to 0.1 eV per atom above the lowest, with another gap and another ranking of the magnetic orders.", "The moments on plutonium are the spins alone, without the orbital moment, which opposes the spin and is usually as large or larger. The real moments on plutonium, and their order, may be quite different, or they may vanish."], "caution": "Some of these results are doubtful; see the notes after them.", "structure": {"cell": {"a": 4.677, "c": 9.105}, "sites": [["Cu", "2a", 0, 0, 0], ["Ni", "2a", 0, 0, 0.3315], ["Pu", "2a", 0, 0, 0.6648], ["O", "4c", 0.1925, 0.1925, 0.1642], ["O", "4c", 0.1974, 0.1974, 0.4987], ["O", "4c", 0.195, 0.195, 0.832]], "relaxed_in": "r²SCAN+U (U = 2.4 eV on Ni)", "starting_structure": "a calculated one from the Alexandria database"}, "values": {"magnetic_order": "ferrimagnetic", "kind_of_order_is_decided_in_this_method": true, "net_moment_μB_per_formula_unit": 1.0, "magnetisation_T": 0.12, "site_moments_μB": {"Cu": -0.93, "Ni": 1.5, "Pu": 1.34, "O1": -0.21, "O2": -0.19, "O3": -0.21}, "spin_polarisation_at_fermi_level_percent": 100, "whole_band_gap_of_the_insulating_spin_eV": 1.37, "with_spin_orbit": {"sizes_of_spin_moments_μB": {"Cu": 0.91, "Ni": 1.51, "Pu": 1.2, "O": 0.18}, "net_spin_moment_μB_per_formula_unit": 0.99}, "without_it_on_the_same_k_points": {"sizes_of_spin_moments_μB": {"Cu": 0.92, "Ni": 1.5, "Pu": 1.34, "O": 0.2}, "net_spin_moment_μB_per_formula_unit": 1.0}, "list_of_orders": [{"order": "the ground state's order (spins opposed in all of the Cu–Ni pairs at 3.02 Å, none of the Ni–Pu pairs at 3.03 Å, all of the Cu–Pu pairs at 3.63 Å, none of the Ni–Pu pairs at 3.64 Å, all of the Cu–Ni pairs at 3.65 Å and none of the Cu–Cu pairs at 4.68 Å)", "energy_meV_per_magnetic_atom": 0}, {"order": "spins opposed in all of the Cu–Ni pairs at 3.02 Å, half of the Ni–Pu pairs at 3.03 Å, half of the Cu–Pu pairs at 3.63 Å, half of the Ni–Pu pairs at 3.64 Å, all of the Cu–Ni pairs at 3.65 Å and none of the Cu–Cu pairs at 4.68 Å", "energy_meV_per_magnetic_atom": 4.8}, {"order": "Cu and Pu opposed to Ni (spins opposed in all of the Cu–Ni pairs at 3.02 Å, all of the Ni–Pu pairs at 3.03 Å, none of the Cu–Pu pairs at 3.63 Å, all of the Ni–Pu pairs at 3.64 Å, all of the Cu–Ni pairs at 3.65 Å and none of the Cu–Cu pairs at 4.68 Å)", "energy_meV_per_magnetic_atom": 10.4}, {"order": "Ni opposed to Pu (spins opposed in none of the Cu–Ni pairs at 3.02 Å, all of the Ni–Pu pairs at 3.03 Å, all of the Cu–Pu pairs at 3.63 Å, all of the Ni–Pu pairs at 3.64 Å, none of the Cu–Ni pairs at 3.65 Å and none of the Cu–Cu pairs at 4.68 Å) (0.2 μB on Cu and 1.0 μB on Pu)", "energy_meV_per_magnetic_atom": 102}]}, "ground_state": {"method": "r²SCAN+U", "program": "dft", "energy_above_hull_meV_per_atom": 61}, "notes_on_the_results": {"notes": ["By their coarse meshes of k-points, the list's energies can be several meV off.", "Spins are opposed in all of the Cu–Ni pairs at 3.02 Å and in none of the Ni–Pu pairs at 3.03 Å.", "This is the lowest state found from 43 collinear starts. The list's distances and energies, per Cu or Ni or Pu atom, are from rougher runs with fewer k-points, on the structure relaxed from parallel spins. Some spins of a parallel start turned over by themselves, so there is no relaxed parallel state to compare with. The list leaves out further states, from +10.7 up.", "The electrons with a U may settle in several states, and this is the lowest that a search found in this cell. A run that starts from free atoms' orbitals, with high parallel spins, ends instead in another metallic state. That lies 19 meV per atom above the lowest state that a search of the orbitals finds, with both on a starting guess that a learned potential had relaxed and DFT hadn't.", "It is a half-metal, with its gap in the minority spin. r²SCAN puts the filled 5f levels of plutonium too high and the empty ones too low, which can close a gap, and then makes its magnetic order and spin polarisation unreliable.", "The crystal comes out as a metal with its U, which suits insulators: a U favours moments, and an order of charges or orbitals that would open a gap can be missed."]}}